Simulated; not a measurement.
{"material": "amorphous SiO₂/largely crystalline HfO₂ with an oxide layer of 75% Ti and 25% Yb", "family": "dipole layers between amorphous silica and largely crystalline hafnia", "design": {"dopant": "Ti", "codopant": "Yb", "share": 25}, "added_cations_1e14_per_cm2": {"Ti": 5.44, "Yb": 1.81}, "method": "Learned potentials made this structure. NEP89 quenched the two films, and PET-MAD relaxed them, and then, with every mass set to 25 u, melted the middle of the stack at 5000 K, held it at 3200 K for 4.5 ps, cooled it to 1400 K in 9 ps and then to 100 K, and relaxed it. r²SCAN in VASP at 420 eV (PAW, Γ point, dipole correction) then relaxed it for up to 12 steps, towards 0.12 eV/Å. Atoms tagged 0 stayed where the potentials put them, and those tagged 2 moved as one body. A threshold shift is the vacuum step of a blank, which is the same stack with a layer of HfO₂, less this stack's. The learned potential is poor for open 4f shells, so it melted Lu in place of Yb, and only the DFT relaxation tells the two apart. There Yb is trivalent, with its 4f electrons held in the core, so their levels are left out of the gap. Our DFT code has no PAW file of Eu, Gd or Yb with 4f in the core, so VASP calculated these cells. The undoped ones are our DFT code's.", "check_against_measurements": "This method missed its check: for six elements, differences between mean shifts were 0.32 V off, where 0.25 was allowed and predicting no change gives 0.44. That supports a large change's direction, and not its size. The other quantities are unchecked. Measured with Ti alone, in other stacks: about +0.25 V for 1 nm of its oxide (Maeng et al., Applied Physics Letters 96, 082905, 2010). No measured shift was compared for Yb.", "limits": "There is no silicon channel, gate metal or fixed charge, and the layer was put at the interface by hand. The potentials have no explicit long-range electrostatics. PET-MAD's energies favour large dipoles more than r²SCAN's do, so it probably exaggerates differences between layers. The slab's free faces can set its gap. The melt's height is fixed by an assumed volume for each oxide, which the added thickness mostly repeats.", "note": "This is one small glass. Its step scatters from glass to glass by 0.6 to 1.2 V, depending on the layer, so only the mean of many is a prediction. A state's shares are of its weight inside VASP's PAW spheres, and another division would give other shares.", "zero_of_the_shifts": "The blank only adds HfO₂ to HfO₂, which should shift nothing, yet its vacuum step lies 0.26 ± 0.05 V from that of the stack with no layer, for an unknown cause. So the zero of these shifts is unsure by about that much, and those from the blank were mostly more negative than the measured ones. This layer's mean shift is negative from the blank and positive from the stack with no layer, so the calculation doesn't show which way it moves a threshold.", "threshold_shift_of_all_cells_V": {"mean": -0.087, "standard_error": 0.07, "cells": 126, "mean_from_the_stack_with_no_layer": 0.182}, "r2SCAN": {"vacuum_step_hafnia_less_silica_eV": -1.698, "slab_gap_eV": 3.002, "highest_filled_state_shares": {"Si": 0.0, "O": 0.91, "Hf": 0.06, "Yb": 0.0, "Ti": 0.03}, "lowest_empty_state_shares": {"Si": 0.0, "O": 0.08, "Hf": 0.06, "Yb": 0.0, "Ti": 0.85}, "threshold_shift_V": -0.097, "largest_force_left_eV_per_angstrom": 0.098, "dopants": {"Ti": {"effective_coordination_number": 4.56, "oxygen_bond_angstrom": 1.883, "share_of_its_oxygens_on_Si": 0.23, "share_of_its_oxygens_on_Hf": 0.59}, "Yb": {"effective_coordination_number": 5.22, "oxygen_bond_angstrom": 2.23, "share_of_its_oxygens_on_Si": 0.55, "share_of_its_oxygens_on_Hf": 0.27}}, "Si_O_Si_bridges": 42, "oxygens_on_one_Si": 13, "O_O_bonds": 0}, "structure_from_the_learned_potentials": {"cell_angstrom": [10.5, 10.5, 29.0], "elements": "Si O O Si O O Si O O O O O O O O O O O Si Si O Si O O O O Si Si O O Si O O Si Si O Si O Si Si O O O O Si Si O O O O O O O Si Si O O O Si Si Si O O Si O O O Si O O O Si O O O O Hf O O O O Hf O O O O Hf O O O O O O Hf O Hf O O Hf O O O O Hf Hf Hf Hf Hf O Hf Hf Hf Hf O Hf Hf Hf O Hf O O O O Hf O Hf O O O O O O O O O O Hf O O Hf O Hf O O O O O Yb O Ti Ti Ti O O Yb O O O Ti O O O Ti Ti O O O", "tags": "00100110100011011001000010011011101100100111100001101101110010010111010111121121111211222212122221221222112121112122112211122111221212221122211211111111111111111111111", "positions_angstrom": [[9.808, 4.388, 6.095], [6.827, 3.411, 7.889], [9.676, 4.666, 15.559], [0.954, 9.727, 6.542], [6.502, 7.398, 5.546], [4.88, 6.669, 9.948], [3.033, 4.529, 9.327], [2.878, 5.903, 8.451], [8.607, 7.464, 9.904], [0.759, 0.532, 5.557], [5.803, 4.938, 6.098], [9.678, 7.114, 7.55], [5.294, 5.402, 12.377], [3.799, 1.294, 11.682], [9.866, 4.404, 7.71], [3.037, 8.333, 9.32], [7.745, 4.35, 12.887], [4.779, 7.23, 7.384], [6.358, 0.833, 6.53], [10.021, 1.666, 10.702], [8.28, 4.0, 5.701], [10.03, 7.358, 5.987], [0.396, 3.266, 5.602], [7.738, 0.859, 7.429], [6.48, 4.257, 10.381], [0.888, 8.255, 5.861], [6.811, 3.658, 6.292], [10.001, 6.967, 10.608], [2.381, 9.703, 11.374], [4.859, 0.7, 7.246], [0.056, 4.198, 9.156], [7.873, 2.844, 16.202], [5.785, 2.76, 12.436], [3.263, 0.778, 7.681], [5.837, 3.314, 9.215], [3.351, 4.854, 10.891], [3.914, 7.117, 8.727], [10.159, 9.804, 7.564], [5.417, 1.475, 11.533], [6.037, 6.415, 6.742], [4.265, 3.652, 8.708], [10.428, 1.922, 15.441], [5.794, 1.832, 9.958], [1.619, 3.762, 9.107], [4.26, 6.269, 11.428], [0.844, 1.93, 6.407], [7.196, 6.24, 7.9], [6.655, 10.052, 5.549], [10.175, 5.834, 5.42], [1.109, 1.397, 10.915], [0.604, 8.11, 10.338], [2.39, 1.992, 6.97], [9.773, 3.122, 10.066], [2.577, 0.706, 10.802], [7.415, 8.677, 5.944], [9.242, 1.591, 12.132], [10.474, 5.579, 9.981], [3.092, 0.829, 9.275], [9.21, 0.554, 8.076], [8.287, 7.394, 8.319], [1.343, 2.649, 15.011], [6.299, 2.237, 5.686], [8.869, 8.301, 5.299], [2.17, 8.267, 10.704], [10.222, 1.77, 7.607], [9.461, 0.04, 19.899], [4.79, 7.784, 12.162], [6.386, 4.235, 12.043], [7.6, 8.695, 7.586], [9.252, 0.581, 9.711], [2.43, 9.941, 7.21], [10.007, 9.629, 18.59], [2.928, 6.513, 14.714], [8.377, 7.079, 15.23], [7.569, 8.561, 19.319], [6.178, 9.147, 23.689], [3.996, 7.548, 15.896], [9.667, 5.659, 20.085], [2.68, 9.15, 23.691], [6.273, 0.209, 12.147], [9.563, 2.777, 20.263], [0.891, 6.587, 19.523], [7.35, 0.696, 17.64], [4.425, 6.744, 21.687], [3.067, 9.246, 16.635], [9.874, 9.405, 13.372], [4.423, 2.747, 23.263], [9.676, 6.708, 23.648], [0.927, 9.469, 21.878], [2.676, 3.895, 23.701], [6.138, 5.924, 19.894], [6.174, 1.454, 23.634], [6.515, 2.877, 18.906], [2.677, 0.084, 22.158], [0.919, 1.499, 21.678], [6.179, 0.085, 22.161], [4.422, 1.494, 21.678], [9.388, 9.815, 17.104], [9.678, 0.088, 22.164], [9.678, 9.152, 23.696], [6.198, 0.479, 20.001], [4.428, 9.467, 21.872], [7.927, 1.498, 21.682], [4.428, 8.001, 23.268], [2.895, 9.661, 18.625], [8.061, 1.732, 19.506], [0.924, 2.746, 23.268], [3.98, 0.579, 15.717], [6.171, 3.895, 23.691], [2.609, 4.462, 17.733], [8.002, 6.681, 19.51], [0.612, 1.812, 19.552], [7.929, 8.001, 23.269], [0.263, 6.994, 14.747], [6.175, 5.335, 22.167], [2.675, 5.336, 22.174], [6.317, 9.601, 18.318], [8.308, 6.233, 17.56], [0.927, 8.003, 23.273], [9.675, 1.456, 23.639], [2.051, 3.659, 16.076], [2.857, 0.722, 19.97], [3.77, 6.322, 17.571], [9.677, 5.338, 22.174], [7.93, 6.747, 21.686], [4.292, 6.788, 19.525], [2.706, 5.498, 19.947], [4.465, 0.495, 17.889], [7.927, 4.221, 21.881], [7.931, 9.47, 21.876], [1.627, 3.274, 18.928], [2.677, 6.708, 23.644], [0.982, 10.361, 18.493], [2.673, 1.453, 23.629], [0.926, 4.222, 21.886], [6.18, 6.705, 23.639], [8.216, 0.043, 12.945], [8.144, 0.926, 14.624], [4.422, 4.218, 21.876], [7.925, 2.749, 23.268], [9.674, 3.898, 23.7], [4.642, 1.838, 19.474], [4.197, 3.315, 18.207], [0.923, 6.749, 21.69], [4.687, 8.72, 19.218], [7.554, 8.538, 13.157], [2.582, 6.989, 11.685], [1.473, 5.779, 13.448], [0.873, 5.884, 17.619], [6.9, 6.567, 16.203], [9.898, 6.153, 16.284], [5.71, 8.482, 13.434], [10.117, 8.073, 19.018], [2.442, 1.428, 14.882], [8.946, 3.164, 14.168], [5.244, 2.069, 15.846], [9.636, 1.823, 18.022], [6.129, 4.933, 16.432], [8.928, 1.094, 16.497], [6.0, 7.968, 17.048], [0.923, 3.64, 13.751], [9.966, 6.726, 12.234], [6.26, 3.155, 16.914], [9.344, 7.77, 13.7], [4.71, 9.556, 14.639], [5.686, 7.122, 14.719], [2.371, 7.996, 19.552]]}, "structure_after_r2SCAN": {"cell_angstrom": [10.5, 10.5, 29.0], "elements": "Si O O Si O O Si O O O O O O O O O O O Si Si O Si O O O O Si Si O O Si O O Si Si O Si O Si Si O O O O Si Si O O O O O O O Si Si O O O Si Si Si O O Si O O O Si O O O Si O O O O Hf O O O O Hf O O O O Hf O O O O O O Hf O Hf O O Hf O O O O Hf Hf Hf Hf Hf O Hf Hf Hf Hf O Hf Hf Hf O Hf O O O O Hf O Hf O O O O O O O O O O Hf O O Hf O Hf O O O O O Yb O Ti Ti Ti O O Yb O O O Ti O O O Ti Ti O O O", "tags": "00100110100011011001000010011011101100100111100001101101110010010111010111121121111211222212122221221222112121112122112211122111221212221122211211111111111111111111111", "positions_angstrom": [[9.808, 4.388, 6.095], [6.827, 3.411, 7.889], [9.532, 5.001, 15.241], [0.954, 9.727, 6.542], [6.502, 7.398, 5.546], [4.863, 6.657, 9.94], [3.026, 4.529, 9.316], [2.878, 5.903, 8.451], [8.608, 7.492, 9.894], [0.759, 0.532, 5.557], [5.803, 4.938, 6.098], [9.678, 7.114, 7.55], [5.163, 5.503, 12.393], [3.717, 1.484, 11.662], [9.866, 4.404, 7.71], [3.062, 8.364, 9.298], [7.679, 4.676, 12.688], [4.779, 7.23, 7.384], [6.358, 0.833, 6.53], [9.985, 1.766, 10.659], [8.28, 4.0, 5.701], [10.03, 7.358, 5.987], [0.396, 3.266, 5.602], [7.738, 0.859, 7.429], [6.386, 4.373, 10.32], [0.888, 8.255, 5.861], [6.811, 3.658, 6.292], [10.041, 7.043, 10.538], [2.392, 9.785, 11.356], [4.859, 0.7, 7.246], [0.082, 4.259, 9.136], [7.65, 3.221, 15.785], [5.822, 2.879, 12.389], [3.263, 0.778, 7.681], [5.827, 3.359, 9.187], [3.299, 4.886, 10.874], [3.914, 7.117, 8.727], [10.159, 9.804, 7.564], [5.338, 1.615, 11.504], [6.037, 6.415, 6.742], [4.265, 3.652, 8.708], [10.239, 2.258, 15.251], [5.789, 1.894, 9.95], [1.62, 3.758, 9.081], [4.156, 6.33, 11.401], [0.844, 1.93, 6.407], [7.196, 6.24, 7.9], [6.655, 10.052, 5.549], [10.175, 5.834, 5.42], [1.055, 1.457, 10.901], [0.603, 8.225, 10.259], [2.39, 1.992, 6.97], [9.75, 3.213, 10.024], [2.532, 0.798, 10.789], [7.415, 8.677, 5.944], [9.14, 1.793, 12.048], [10.548, 5.661, 9.93], [3.078, 0.857, 9.273], [9.21, 0.554, 8.076], [8.287, 7.394, 8.319], [1.116, 2.988, 14.746], [6.299, 2.237, 5.686], [8.869, 8.301, 5.299], [2.168, 8.357, 10.658], [10.222, 1.77, 7.607], [9.174, 0.569, 19.605], [4.683, 7.931, 11.986], [6.29, 4.409, 11.964], [7.6, 8.695, 7.586], [9.227, 0.627, 9.715], [2.43, 9.941, 7.21], [9.718, 10.111, 18.334], [2.786, 6.874, 14.52], [8.197, 7.404, 14.982], [7.313, 9.092, 19.007], [5.877, 9.733, 23.338], [3.82, 8.028, 15.59], [9.373, 6.186, 19.766], [2.379, 9.736, 23.339], [6.096, 0.278, 12.096], [9.272, 3.319, 19.911], [0.614, 7.079, 19.211], [7.032, 1.177, 17.316], [4.124, 7.33, 21.335], [2.827, 9.684, 16.335], [9.781, 9.642, 13.117], [4.122, 3.333, 22.911], [9.376, 7.294, 23.296], [0.626, 10.055, 21.526], [2.376, 4.481, 23.349], [5.849, 6.465, 19.578], [5.873, 2.04, 23.282], [6.237, 3.364, 18.519], [2.376, 0.67, 21.806], [0.618, 2.085, 21.326], [5.878, 0.671, 21.809], [4.122, 2.08, 21.326], [9.058, 10.227, 16.863], [9.377, 0.674, 21.812], [9.377, 9.738, 23.344], [5.903, 1.002, 19.663], [4.127, 10.053, 21.52], [7.626, 2.084, 21.33], [4.128, 8.587, 22.916], [2.604, 10.161, 18.29], [7.775, 2.254, 19.176], [0.623, 3.332, 22.916], [3.778, 0.943, 15.409], [5.871, 4.481, 23.339], [2.363, 4.96, 17.345], [7.718, 7.206, 19.2], [0.311, 2.352, 19.194], [7.629, 8.587, 22.917], [0.118, 7.352, 14.624], [5.874, 5.921, 21.815], [2.374, 5.922, 21.822], [6.029, 10.072, 18.02], [8.062, 6.64, 17.304], [0.626, 8.589, 22.921], [9.374, 2.042, 23.287], [1.817, 4.192, 15.629], [2.578, 1.241, 19.618], [3.545, 6.781, 17.266], [9.376, 5.924, 21.822], [7.629, 7.333, 21.334], [3.996, 7.31, 19.189], [2.422, 6.013, 19.625], [4.184, 0.972, 17.546], [7.627, 4.807, 21.529], [7.63, 10.056, 21.524], [1.326, 3.778, 18.495], [2.376, 7.294, 23.292], [0.69, 10.842, 18.194], [2.372, 2.039, 23.277], [0.625, 4.808, 21.534], [5.879, 7.291, 23.287], [8.12, 0.216, 12.762], [7.962, 1.093, 14.415], [4.121, 4.804, 21.524], [7.624, 3.335, 22.916], [9.373, 4.484, 23.348], [4.345, 2.331, 19.108], [3.893, 3.776, 17.838], [0.622, 7.335, 21.338], [4.395, 9.242, 18.91], [7.458, 8.736, 12.884], [2.508, 7.044, 11.62], [1.283, 5.969, 13.434], [0.633, 6.322, 17.338], [6.666, 6.976, 15.933], [9.652, 6.48, 16.056], [5.584, 8.873, 13.111], [9.835, 8.561, 18.77], [2.236, 1.806, 14.641], [8.852, 3.434, 13.859], [5.001, 2.459, 15.483], [9.33, 2.286, 17.729], [5.896, 5.335, 16.102], [8.634, 1.474, 16.213], [5.751, 8.406, 16.801], [0.639, 3.827, 13.407], [9.966, 6.84, 12.159], [6.038, 3.543, 16.532], [9.23, 8.001, 13.487], [4.5, 9.888, 14.368], [5.54, 7.555, 14.475], [2.089, 8.482, 19.172]]}, "run_times": ["melt and quench of 2 cells with the learned potential PET-MAD, 64 runs (167 atoms): 2,597 to 5,814 s each on 4 vCPUs (AMD EPYC, Intel Xeon).", "r²SCAN relaxation in VASP, 128 runs (167 atoms): 1,083 to 16,173 s each on 16 vCPUs (AMD EPYC, Intel Xeon).", "HSE06 single point in VASP, 4 runs (167 atoms): 1,856 to 2,210 s each on 16 vCPUs (AMD EPYC, Intel Xeon)."]}